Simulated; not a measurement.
{"title": "Selective deposition: Mo(C₆H₆)₂ [bis(benzene)molybdenum] on a layer of the inhibitor AcOH [acetic acid] on bare Mo(110)", "layer": {"each_molecule_binds_by": "AcOH → C₂H₃O* + O* + ½ H₂", "molecules_in_the_full_cell": 6, "molecules_per_nm2": 3.9, "note": "The layer is taken as given here, whether or not it would form and last at a process's temperature."}, "notation": "A star marks what is bound to the surface, and an inhibitor's group is written as its formula in square brackets.", "series": [{"series": "Selective deposition: Mo(C₆H₆)₂ [bis(benzene)molybdenum] on a layer of AcOH [acetic acid] on each surface", "what_changes": "the surface"}, {"series": "Selective deposition: each precursor on a layer of AcOH [acetic acid] on bare Mo(110)", "what_changes": "the precursor"}, {"series": "Selective deposition: Mo(C₆H₆)₂ [bis(benzene)molybdenum] on a layer of each inhibitor on bare Mo(110)", "what_changes": "the inhibitor"}], "method": {"slab": "The slab was cut from the bulk crystal, with 4 atomic layers. The lowest 2 are held at the bulk's places. Its pattern was then repeated in a wider cell. Learned potentials proposed the layer's packing. For this record DFT relaxed all but the 44 held atoms of the slab's 130 (Mo₈₈C₁₂H₁₈O₁₂), in a periodic cell of 12.96 by 13.34 Å at 117° (1.54 nm²) that is 27.5 Å high. Those atoms and that height are the full layer's.", "dft": "Plane-wave PAW DFT, with a cutoff of 540 eV (around which the plane waves fade out), a 2×2 mesh of k-points shifted from Γ by 0.5 and 0.5 of a step, Gaussian smearing of 0.2 eV and a dipole correction. Each gas is one molecule in a box, at the same cutoff. Structures were converged on r²SCAN+rVV10's own forces, to 0.05 eV/Å, or at worst 0.1, unless a doubt says otherwise, by our optimiser, in which a learned potential only chooses the next point. Each energy is then a single point with a search for lower electronic states, magnetic ones included. The values in optB88-vdW and rev-vdW-DF2 are such single points on r²SCAN+rVV10's structures, and not those methods' own minima or saddles.", "search": "The structures were proposed by the potential PET-MAD (PET-MAD-S 1.6, learned from r²SCAN without spin), with D3(BJ) added. For binding, the whole precursor was dropped on the layer from up to 32 starts, and the lowest were briefly annealed with the layer. A reaction's own start counts as bound too, unless the potential's way in to it has a hump that would hinder it. A lower start behind such a hump is noted, or listed as a reaction if it binds by over 1.8 eV. Each search's energies count from the lowest, in DFT, of a few forms of the layer alone, among them any lower one that it had itself made. These reactions were searched, unless a note says otherwise: the sort that is fastest on the clean face and up to two others, at the roomiest places that the layer leaves, and the likeliest of a few sorts of attack on the inhibitor. For each, the precursor was lowered into the layer from up to 32 starts, held with its bonds half made, and annealed. The lowest structures were climbed to saddles, or scanned along those bonds. Where the top was low, the precursor was also drawn back out by stages, to look for a higher point on its way in. DFT then converged the best path's top and its products, but didn't follow the path between them. A saddle has a negative curvature in DFT along the reacting bonds, and may have soft unstable motions besides. Where none was reached, the top is a structure that springs held, without the springs' energy, which can lie above or below the true saddle. Where the way in has a top too, the values are for the one whose free energy at 500 K is estimated to be higher, and each rate takes whichever is higher by its own method and temperature. A second learned potential also annealed some of the best structures, and its structure is used where DFT found that clearly lower. A lower pose or path, or another reaction altogether, may exist.", "states": "All of these are r²SCAN+rVV10's, unless a key names another method. An atom's number is its place in the cell, and a bonded neighbour is any atom within about 1.3 times the sum of the covalent radii, which at a saddle can be a mere contact. Energies count from the surface before the step, with any arriving gas far away. Atoms' moments are Hirshfeld's. The dipole is the whole cell's, and is positive where its positive end is on top. The room above a site is the mean distance to the inhibitors' nearest heavy atom from points 1.5, 3 and 4.5 Å above it, each counted up to 6 Å. Positions are those of the precursor and the atoms that hold it, with the vacuum along +z.", "rates": "Rates are by transition-state theory, from each named method's energies on r²SCAN+rVV10's structures, with a value for each temperature. The spread is the range of the methods' logarithms. rev-vdW-DF2 and optB88-vdW are close kin, so their agreement shows little. Gases are ideal, with their translation, rigid rotation, symmetry number and spin. Estimated vibrations come from a rule of ours, which turns a gas's rigid motions into soft vibrations and is fitted to calculated ones, so their prefactors are only typical ones. On 919 calculated states, most of them outside that fit, it misses the free energy's thermal part by 12% on average (about 13-fold in a rate at 280 °C), and by far more with bulky ligands, so it's shifted to match a like calculated state where there is one. For a bulky precursor that is bonded or reacting on an insulator's layer, that shift instead comes from fits of ours to how tightly its structure is held, made on about 4,000 calculated states. With each face left out in turn, they miss those states' thermal part by 5% on average (about threefold in a rate at 250 °C). They're less sure in the most crowded states, and at a top that is no saddle. On a conductor's layer the same fits are used, and are less sure, since they were made on insulators. They're corrected there by half of their mean miss on the clean face, for that precursor or else for others. Every site is taken to cover 0.2 nm², to match the calculated one, to ignore its neighbours and to trap each molecule that strikes it while it's empty. Desorption follows from that by detailed balance. “At once” marks a constant over kT/h, about 10¹³ s⁻¹, where this theory fails and no spread is given. A reaction's rate is how fast an unreacted site is converted for good, if that were its only reaction. A product can fall back until its by-product leaves, or until a further step uses it up, which is assumed to take a second. Only the time that a site spends unreacted is counted, so a rate can exceed that step's. An H atom that splits off an arriving molecule on a metal is assumed not to return. The rate includes the wait for a molecule, so it can't exceed the collisions, and methods that all reach that limit may still differ on the barrier. Tunnelling, other conformers and a weakly bound molecule's free gliding are left out, so the spread isn't the whole error. These are single steps on an ideal face, and not rates of growth."}, "known_errors": ["This method's transition states missed our check against measurements: r²SCAN+rVV10 put 18 of 19, mostly of small molecules on silicon and metals, lower against the gas than experiments do, and was off by 0.38 eV on average (76% of their mean size, or 3.7 decades in a rate at 250 °C), and rev-vdW-DF2 by 0.30 eV (59%). A second check judged r²SCAN+rVV10's mean errors by pass marks that we fixed beforehand. Its measurements are mostly of small molecules, and its desorptions mostly of weakly bound ones, near 200 K. The 55 free-energy barriers to desorption from metals were 22% off, mostly too high, which passes, but is no better than guessing one value for all (rev-vdW-DF2 was 30% off, mostly too low, and misses). Without Au and Ag r²SCAN+rVV10's error is 32%, which would miss. The 31 on bare oxides and graphite were 18% off, which passes (rev-vdW-DF2 was 29% off, and misses). The 20 prefactors of desorption were 1.5 decades off, mostly too high, which only just passes, but is no better than guessing one value for all. The 16 free-energy barriers to a first reaction on metals were 26% off, mostly too low, which misses (rev-vdW-DF2 was 26% off, mostly too low, and misses). The 14 free-energy barriers to a layer's decomposition on metals were 51% off, mostly too high, which misses, and is no better than guessing one value for all (rev-vdW-DF2 was 50% off, and misses). The worst was four times too high, in a perfect layer that left its fragments no free site, and 3 more layers gave no value. The 10 chances that a precursor reacts at a collision were 4.2 decades off, too high in 8, which misses, and is no better than guessing one value for all (rev-vdW-DF2 was 4.0 decades off, too high in 8, and misses). About half of those references are our estimates from the dose that saturates a face, whereas the calculation is for its best site. The 12 chances that H₂ or CH₄ reacts at a collision with a metal were 1.6 decades off, too high in 12, which passes (rev-vdW-DF2 was 1.0 decades off, too high in 10, and passes). The 43 full layers' densities were 27% off, which misses. On metals the outcome was right for 42 of 43 molecules that react on heating, and 18 of 27 that leave whole, which misses. Another 5 of its slowest cases hadn't ended. No rate was checked for a precursor of Mo, Ru or Hf, on a native oxide, or for any precursor on a layer.", "The layer is one packing in a small periodic cell, on an ideal slab, and a missing molecule repeats in every cell. A real layer has a range of gaps, and boundaries and dirt, and can spread aside to make room. A co-reactant can also change it, as by hydrolysing a silane's remaining ligands. So these numbers don't say whether a real film grows. No barrier in a layer has been checked against a measurement.", "Forty cases on layers were searched again, from another seed and with twice the effort. In r²SCAN+rVV10, 76 bound states moved by 0.06 eV on average (5% of the binding), and three were lower by 0.2 to 0.9 eV. 126 reactions' tops moved by 0.15 eV (13% of their mean distance from the gas's level): 12 were lower by 0.2 to 1.3 eV, and 14 higher by 0.2 to 1.0. So the fastest rate at 250 °C moved over a hundredfold on 17 of 75 faces. Both searches share their potentials and their rules for sites, and can miss the same path.", "Outside the rates, energies are electronic ones, extrapolated to no smearing, with no zero-point, thermal or entropy terms and no spin–orbit coupling. They hold for this slab and coverage, and the slab's size wasn't varied for this case.", "These are calculated steps on ideal slabs, and no forecast of whether or where a film grows, even where the methods agree. A rule that we built on such steps called 22 of 50 published cases of selective deposition rightly (44%), where always saying “no selectivity” gets 25."], "on_the_full_layer": {"doubts": ["Some of these results are doubtful; see the notes after them."], "the_layer_alone": {"room_above_the_roomiest_site_Å": 2.6, "work_function_eV": 3.94, "dipole_e_Å": 0.75}, "binding": {"value": {"quantity": "adsorption energy of the whole precursor, which is negative where it binds", "eV": {"r²SCAN+rVV10": -1.2, "optB88-vdW": -1.33, "rev-vdW-DF2": -1.06}, "agreement": "The slab's 3 methods with dispersion agree on the sign, and span 0.27 eV, or 22% of r²SCAN+rVV10's value."}, "held_by": "no bond or hydrogen bond, going by distances", "shortest_distances_Å": {"its H to an inhibitor's O": 2.25}, "height_of_its_Mo_above_the_undisturbed_layer's_highest_heavy_atom_Å": 2.2, "bader_charge_of_the_bound_molecule_e": 0.38}, "reactions": [{"sort": "scission of one of its C–H bonds", "equation": "Mo(C₆H₆)₂ → C₁₂H₁₁Mo* + H*, by C–H scission"}], "not_searched": ["No further reaction was searched, since in the learned potential the precursor reacts freely with the face itself."], "rates": {"celsius": [150, 250, 350], "gas_pressure_Pa": 10, "log10_collisions_with_a_site_per_second": [4.2, 4.2, 4.1], "the_whole_molecule": {"vibrations": "estimated", "entropy_of_adsorption_J_per_mol_K_at_250_C_and_1_bar": -163, "desorption": {"log10_prefactor_per_second_at_250_C": 16.4, "arrhenius_activation_energy_eV_at_250_C": {"r²SCAN+rVV10": 1.09, "rev-vdW-DF2": 0.94, "optB88-vdW": 1.21}, "log10_rate_constant_per_second": {"r²SCAN+rVV10": [3.4, 5.9, 7.6], "rev-vdW-DF2": [5.2, 7.3, 8.8], "optB88-vdW": [2.0, 4.8, 6.6], "spread": [3.2, 2.5, 2.2]}}, "log10_share_of_sites_taken_if_it_did_not_react": {"r²SCAN+rVV10": [-0.1, -1.8, -3.5], "rev-vdW-DF2": [-1.0, -3.2, -4.7], "optB88-vdW": [0.0, -0.7, -2.5], "spread": [1.0, 2.5, 2.2]}}, "reactions": [{"equation": "Mo(C₆H₆)₂ → C₁₂H₁₁Mo* + H*, by C–H scission"}]}, "notes_on_the_results": {"doubts": ["The relaxation of the free precursor ran out of steps, with a largest force of 0.04 eV/Å."]}}, "on_the_layer_with_one_molecule_missing": {"doubts": ["Some of these results are doubtful; see the notes after them."], "the_layer_alone": {"room_above_the_roomiest_site_Å": 2.7, "work_function_eV": 4.01, "dipole_e_Å": 0.69}, "binding": {"origin": "It was proposed on the full layer, and DFT began from that layer's structures less the missing molecule, since the search here had found nothing as low.", "value": {"quantity": "adsorption energy of the whole precursor, which is negative where it binds", "eV": {"r²SCAN+rVV10": -1.13, "optB88-vdW": -1.24, "rev-vdW-DF2": -0.99}, "agreement": "The slab's 3 methods with dispersion agree on the sign, and span 0.25 eV, or 22% of r²SCAN+rVV10's value."}, "held_by": "no bond or hydrogen bond, going by distances", "shortest_distances_Å": {"its H to an inhibitor's O": 2.28}, "height_of_its_Mo_above_the_undisturbed_layer's_highest_heavy_atom_Å": 2.3, "bader_charge_of_the_bound_molecule_e": 0.4}, "reactions": [{"sort": "scission of one of its C–H bonds", "equation": "Mo(C₆H₆)₂ → C₁₂H₁₁Mo* + H*, by C–H scission", "outcome": "DFT converged a saddle.", "doubts": ["Some of these results are doubtful; see the notes after them."], "values": [{"quantity": "energy of the saddle, from the layer and the gas apart", "eV": {"r²SCAN+rVV10": -1.06, "optB88-vdW": -0.97, "rev-vdW-DF2": -0.86}, "agreement": "The slab's 3 methods with dispersion agree on the sign, and span 0.20 eV, or 19% of r²SCAN+rVV10's value."}, {"quantity": "barrier, from the bound precursor to the saddle", "eV": {"r²SCAN+rVV10": 0.07, "optB88-vdW": 0.27, "rev-vdW-DF2": 0.13}, "agreement": "The slab's 3 methods with dispersion span 0.20 eV, about a value near zero."}, {"quantity": "that top less the same reaction's on the clean face, each from its own reactants apart, in its own cell and at its own best site, which needn't be the same one", "eV": {"r²SCAN+rVV10": 2.87, "optB88-vdW": 2.21, "rev-vdW-DF2": 2.64}, "agreement": "The slab's 3 methods with dispersion agree on the sign, and span 0.66 eV, or 23% of r²SCAN+rVV10's value."}, {"quantity": "reaction energy with all the products on the surface, from the layer and the gas apart", "eV": {"r²SCAN+rVV10": -1.73, "optB88-vdW": -1.61, "rev-vdW-DF2": -1.47}, "agreement": "The slab's 3 methods with dispersion agree on the sign, and span 0.26 eV, or 15% of r²SCAN+rVV10's value."}], "states": [{"state": "the reaction's top", "energy_eV": -1.06, "lengths_Å": {"C129–H135": 1.42, "H135–Mo72": 1.85, "C129–Mo72": 2.31}, "height_of_its_Mo_above_the_undisturbed_layer's_highest_heavy_atom_Å": -0.7, "bonded_neighbours_Å": {"Mo72": "H135 1.85, O123 2.02, C129 2.31, 10 Mo at 2.64 to 3.19", "C129": "C130 1.45, C128 1.50, Mo73 2.19, Mo72 2.31, Mo124 2.48", "H135": "Mo72 1.85, Mo77 2.08"}, "bader_charges_e": {"Mo72": 0.55, "C129": -0.46, "H135": -0.15}, "work_function_eV": 3.35, "dipole_e_Å": 1.26}, {"state": "the products on the surface", "energy_eV": -1.73, "lengths_Å": {"C129–H135": 2.63, "H135–Mo72": 1.94, "C129–Mo72": 2.3}, "height_of_its_Mo_above_the_undisturbed_layer's_highest_heavy_atom_Å": -0.7, "bonded_neighbours_Å": {"Mo72": "H135 1.94, O123 2.03, C129 2.30, 10 Mo at 2.61 to 3.18", "C129": "C130 1.45, C128 1.51, Mo73 2.13, Mo72 2.30, Mo124 2.31", "H135": "Mo72 1.94, Mo77 1.94, Mo76 1.95"}, "bader_charges_e": {"Mo72": 0.65, "C129": -0.59, "H135": -0.43}, "work_function_eV": 3.33, "dipole_e_Å": 1.28}], "positions_Å": {"the reaction's top": "Mo72 1.44 10.72 12.63; Mo73 1.17 8.09 12.65; Mo77 -1.21 10.30 12.62; Mo78 -1.45 7.55 12.74; Mo124 2.77 7.63 15.03; C125 1.88 8.83 16.74; C126 1.19 7.61 16.68; C127 0.57 7.21 15.47; C128 0.05 8.25 14.55; C129 1.08 9.34 14.45; C130 1.98 9.62 15.56; H131 2.45 9.10 17.62; H132 1.30 6.91 17.51; H133 0.16 6.20 15.42; H134 -0.99 8.62 14.69; H135 0.28 10.45 14.05; H136 2.56 10.53 15.55; C137 3.01 5.48 18.69; C138 3.07 5.06 17.37; C139 3.82 5.78 16.43; C140 4.53 6.93 16.84; C141 4.45 7.36 18.17; C142 3.69 6.65 19.08; H143 2.43 4.92 19.41; H144 2.53 4.18 17.05; H145 4.00 5.34 15.46; H146 5.25 7.39 16.16; H147 5.00 8.24 18.49; H148 3.64 6.97 20.11"}, "notes_on_the_results": {"doubts": ["Its saddle wasn't followed down to the reactants and the products.", "The search moved inhibitors by up to 1.9 Å across the face, and the energies include that. No barrier to those moves was calculated, so the layer may block more than this shows."]}}], "not_searched": ["No further reaction was searched, since in the learned potential the precursor reacts freely with the face itself."], "rates": {"celsius": [150, 250, 350], "gas_pressure_Pa": 10, "log10_collisions_with_a_site_per_second": [4.2, 4.2, 4.1], "the_whole_molecule": {"vibrations": "estimated", "entropy_of_adsorption_J_per_mol_K_at_250_C_and_1_bar": -163, "desorption": {"log10_prefactor_per_second_at_250_C": 16.4, "arrhenius_activation_energy_eV_at_250_C": {"r²SCAN+rVV10": 1.02, "rev-vdW-DF2": 0.88, "optB88-vdW": 1.12}, "log10_rate_constant_per_second": {"r²SCAN+rVV10": [4.3, 6.6, 8.2], "rev-vdW-DF2": [5.9, 8.0, 9.3], "optB88-vdW": [3.0, 5.6, 7.3], "spread": [2.9, 2.4, 2.0]}}, "log10_share_of_sites_taken_if_it_did_not_react": {"r²SCAN+rVV10": [-0.3, -2.4, -4.0], "rev-vdW-DF2": [-1.7, -3.8, -5.2], "optB88-vdW": [0.0, -1.5, -3.2], "spread": [1.7, 2.3, 2.0]}}, "reactions": [{"equation": "Mo(C₆H₆)₂ → C₁₂H₁₁Mo* + H*, by C–H scission", "note": "By r²SCAN+rVV10 at 350 °C its H could return within a second, so its rate holds only if that H is carried off.", "vibrations": "estimated", "over_its_transition_state_from_the_bound_molecule": {"log10_rate_constant_per_second": {"r²SCAN+rVV10": ["at once", "at once", "at once"], "rev-vdW-DF2": ["at once", "at once", "at once"], "optB88-vdW": [12.8, 12.8, 12.8]}}, "log10_reverse_rate_constant_per_second": {"r²SCAN+rVV10": [4.6, 6.1, 7.1], "rev-vdW-DF2": [5.2, 6.5, 7.5], "optB88-vdW": [4.9, 6.3, 7.2], "spread": [0.6, 0.4, 0.4]}, "log10_chance_that_a_colliding_molecule_reacts_before_it_leaves": {"r²SCAN+rVV10": [0.0, 0.0, 0.0], "rev-vdW-DF2": [0.0, 0.0, 0.0], "optB88-vdW": [0.0, 0.0, 0.0], "spread": [0.0, 0.0, 0.0]}, "log10_rate_per_site_per_second": {"r²SCAN+rVV10": [4.2, 4.2, 4.1], "rev-vdW-DF2": [4.2, 4.2, 4.1], "optB88-vdW": [4.2, 4.2, 4.1], "spread": [0.0, 0.0, 0.0]}}]}, "notes_on_the_results": {"doubts": ["The relaxation of the free precursor ran out of steps, with a largest force of 0.04 eV/Å."]}}, "run_times": ["annealing of the layer with the learned potential PET-MAD and D3(BJ), 2 runs (123 to 130 atoms): 388 to 445 s each on 16 vCPUs (AMD EPYC).", "search for the precursor's poses on the layer with the learned potential PET-MAD and D3(BJ), 2 runs (148 to 155 atoms): 975 to 1,083 s each on 16 vCPUs (AMD EPYC).", "search for the precursor's reaction in the layer with the learned potential PET-MAD and D3(BJ), 2 runs (148 to 155 atoms): 3,261 to 3,928 s each on 16 vCPUs (AMD EPYC).", "r²SCAN+rVV10 relaxation of a molecule in the DFT code, with the learned potential PET-MAD choosing the steps, 2 runs (25 atoms): 300 to 354 s each on 8 vCPUs (AMD EPYC).", "r²SCAN+rVV10 single point of a molecule in the DFT code, with a search for lower electronic states (25 atoms): 70 s on 8 vCPUs (AMD EPYC).", "r²SCAN+rVV10 relaxation, with the learned potential PET-MAD choosing the steps, 15 runs (123 to 155 atoms): 78 to 1,984 s each on 16 vCPUs (AMD EPYC, Intel Xeon).", "anneals by molecular dynamics, and relaxations with a learned potential, and not DFT, 6 runs (148 to 155 atoms): 96 to 193 s each on one shared H100.", "r²SCAN+rVV10 single point, with a search for lower electronic states, 13 runs (123 to 155 atoms): 1,255 to 4,753 s each on 16 vCPUs (AMD EPYC, Intel Xeon).", "r²SCAN+rVV10 relaxation, with the learned potential PET-MAD choosing the steps, 3 runs (148 to 155 atoms): 444 to 1,729 s each on 32 vCPUs (Intel Xeon).", "r²SCAN+rVV10 single point, with a search for lower electronic states, 5 runs (148 to 155 atoms): 350 to 487 s each on 32 vCPUs (AMD EPYC, Intel Xeon).", "r²SCAN+rVV10 held relaxation, with the learned potential PET-MAD choosing the steps (155 atoms): 3,321 s on 16 vCPUs (Intel Xeon).", "r²SCAN+rVV10 held relaxation, with the learned potential PET-MAD choosing the steps (155 atoms): 1,790 s on 32 vCPUs (Intel Xeon).", "r²SCAN+rVV10 search for a saddle in the DFT code, with the learned potential PET-MAD choosing the steps, 4 runs (148 to 155 atoms): 679 to 1,276 s each on 16 vCPUs (AMD EPYC, Intel Xeon).", "r²SCAN+rVV10 search for a saddle in the DFT code, with the learned potential PET-MAD choosing the steps (155 atoms): 2,031 s on 32 vCPUs (Intel Xeon).", "rev-vdW-DF2 single point, with a search for lower electronic states, 5 runs (123 to 148 atoms): 586 to 3,455 s each on 16 vCPUs (AMD EPYC, Intel Xeon).", "optB88-vdW single point, with a search for lower electronic states, 5 runs (123 to 148 atoms): 847 to 2,120 s each on 16 vCPUs (AMD EPYC, Intel Xeon).", "rev-vdW-DF2 single point of a molecule in the DFT code, with a search for lower electronic states (25 atoms): 34 s on 8 vCPUs (Intel Xeon).", "optB88-vdW single point of a molecule in the DFT code, with a search for lower electronic states (25 atoms): 50 s on 8 vCPUs (AMD EPYC).", "rev-vdW-DF2 single point, with a search for lower electronic states, 7 runs (148 to 155 atoms): 263 to 758 s each on 32 vCPUs (AMD EPYC, Intel Xeon).", "optB88-vdW single point, with a search for lower electronic states, 7 runs (148 to 155 atoms): 242 to 473 s each on 32 vCPUs (AMD EPYC, Intel Xeon)."]}